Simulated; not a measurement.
{"formula": "GdScO3", "space_group": "Pnma", "property": "effective masses", "method": {"name": "r²SCAN without spin–orbit coupling or phonons, as the bare bands' conductivity masses, averaged over each edge's carriers at 300 K", "program": "The DFT code and BoltzTraP2 26.3.1", "known_error": "We have no test on magnets or on bands as narrow as its electrons', whose masses depend strongly on the functional, and whose real carriers often hop as small polarons."}, "notes": ["A carrier's mass is the harmonic mean over directions.", "The distance to the next band is the least at one k-point, among the states within 0.1 eV of the edge.", "Spin–orbit coupling on its heavy atoms can change the masses markedly.", "The moments are held in their order, which a real crystal may have lost at 300 K. Another order, even of nearly the same energy, can halve or double a heavy mass.", "The remaining notes are on the crystal's structure and ground state.", "The gap in r²SCAN is typically 20 to 30% too narrow, by our tests.", "r²SCAN can choose the wrong magnetic order, or give one to a crystal that really has none."], "caution": "Some of these results are doubtful; see the notes after them.", "structure": {"cell": {"a": 5.749, "b": 7.945, "c": 5.479}, "sites": [["Gd", "4c", 0.0605, 0.25, 0.4819], ["Sc", "4a", 0, 0, 0], ["O", "4c", 0.4497, 0.25, 0.6222], ["O", "8d", 0.1955, 0.5639, 0.6931]], "relaxed_in": "r²SCAN", "starting_structure": "a measured one from the Crystallography Open Database"}, "values": {"electron_mass_mₑ": 5.4, "electron_masses_by_direction_mₑ": {"along b": 4.5, "along a": 4.8, "along c": 7.8}, "electron_density_of_states_mass_mₑ": 4.4, "effective_density_of_conduction_states_at_300_K_per_cm3": 2.4e+20, "conduction_bottom_at": "Γ", "distance_to_the_next_conduction_band_of_its_spin_eV": 0.08, "hole_mass_mₑ": 2.2, "hole_masses_by_direction_mₑ": {"along b": 1.1, "along c": 4.6, "along a": 4.7}, "hole_density_of_states_mass_mₑ": 2.9, "effective_density_of_valence_states_at_300_K_per_cm3": 1.3e+20, "valence_top_at": "Γ", "distance_to_the_next_valence_band_of_its_spin_eV": 0.0}, "ground_state": {"method": "r²SCAN", "program": "dft", "energy_above_hull_meV_per_atom": 0, "magnetic_order": "antiferromagnetic"}, "notes_on_the_results": {"notes": ["The conduction bottom may be gadolinium's empty 4f level, as it chiefly was in 13 of the 29 crystals with Gd and a gap over 4 eV whose edges we analysed. The electrons' masses then depend strongly on where that level falls, and in one repeat a second code's was nearly three times as heavy.", "The remaining notes are on the crystal's structure and ground state.", "Learned potentials relaxed some other structures of this formula and put them higher, and DFT didn't calculate them, so one may still be lower."]}, "run_times": {"this_property": ["r²SCAN single point with band energies, 6 runs (20 atoms, 150 k-points, spin-polarised): from 74 s (bands at 50 k-points) to 3.7 min (bands at 320 k-points) on 16 vCPUs, summing to 16 min.", "BoltzTraP2, band interpolation and Boltzmann transport (20 atoms, 42 bands, 525 irreducible k-points): 51 s on 4 vCPUs (AMD EPYC).", "Together these used 4.4 vCPU-hours."]}}